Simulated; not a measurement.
{"formula": "Tm3Ni6Si2", "space_group": "Im-3m", "property": "optical response and colour of a metal", "method": {"name": "r²SCAN", "program": "our DFT code", "known_error": "In our tests on 21 metals, its reflectance near 633 nm missed the measured one by 4 percentage points in the median, but by 19 to 28 in copper, TiN and AuAl₂, and in an earlier test by 38 in VN."}, "notes": ["The spectrum is that of independent particles, without local fields or spin–orbit coupling. The free electrons' damping isn't calculated, but taken as 0.1 eV. The transitions between bands are smeared by 0.1 eV, and their lifetimes, which would smooth peaks and dips, are left out.", "A reflectance is a flat surface's at normal incidence, and the colour is that of its mirror reflection in daylight. They and ε are means over polarisations. The film is free-standing and has that mean ε, and the sunlight is AM1.5G. The sphere is far smaller than the wavelength, and a value for a range is a mean over photon energy. The dip is the lowest clear local minimum from 390 to 750 nm, and its place is only rough.", "The 4f electrons of Tm are held in the core, so every transition from or to them is missing.", "The lowest plasmon is taken as the first energy at which ε₁ rises through zero with an ε₂ under 2, or under 5 if that zero is sharp. The strongest peak of energy loss can lie far higher. Over 8 eV ε₁ often grazes zero, so the plasmon can be many eV wide, and another zero could have counted. Its energy hasn't been tested against measurement.", "The remaining notes are on the crystal's structure and ground state.", "Tm is calculated as trivalent, with its 4f electrons held in the core, so their moment and levels are left out. Its PAW file is pslibrary's, regenerated with an added f projector that was set by agreement with VASP."], "structure": {"cell": {"a": 8.625}, "sites": [["Tm", "12e", 0.2875, 0, 0], ["Ni", "24h", 0, 0.3305, 0.3305], ["Si", "8c", 0.25, 0.25, 0.25]], "relaxed_in": "r²SCAN", "starting_structure": "a calculated one from the Materials Project"}, "values": {"unscreened_plasma_energy_of_free_electrons_eV": 1.59, "lowest_plasmon_eV": 15.94, "interband_onset_eV": null, "reflectance_percent": {"450 nm": 51, "550 nm": 66, "633 nm": 69, "650 nm": 69}, "permittivity_at_633_nm": {"ε1": -13, "ε2": 30}, "dip_in_reflectance": {"wavelength_nm": 400, "reflectance_percent": 42}, "interband_ε2": {"0.5 eV": 88, "0.75 eV": 63, "1 eV": 29, "1.25 eV": 21, "1.5 eV": 32, "2 eV": 28, "3 eV": 9.4, "5 eV": 6.9}, "plasmonic_quality_−ε1/ε2_at_633_nm": 0.44, "colour_CIELAB": {"L*": 85, "a*": -4, "b*": 12, "C*": 13}, "sunlight_absorbed_by_an_opaque_piece_percent": 40, "daylight_through_a_10_nm_film_percent": 20, "absorption_of_a_small_sphere_in_water_um2_per_um3": {"400 to 700 nm": 19, "700 to 1350 nm": 3.8}, "mean_interband_ε2_from_800_to_2500_nm": 43}, "ground_state": {"method": "r²SCAN", "program": "our DFT code", "energy_above_hull_meV_per_atom": 0, "magnetic_order_without_4f_moments": "none"}, "notes_on_the_results": {"notes": ["The mean ε₁ first rises through zero at 1.07 eV, but with an ε₂ of 25 that is too damped to count as a plasmon. The lowest zero that is sharp, or has little loss, is the plasmon at 15.94 eV.", "Up to 8 eV, the mean ε₂ of the transitions between bands has local peaks of 46 at 1.7 eV and 11 at 3.3 eV. It is already over 1 at 0.3 eV, the lowest energy that is looked at, so no onset is given. A clear window, in which it stays under 1 just above the plasmon, is looked for only where the plasmon lies under 5 eV.", "Between 0.5 and 5 eV, a small sphere of it in water absorbs with its most prominent peak at 2.84 eV, where its cross-section for each volume is 34 μm² per μm³ and ε is −2.5 + 8.7i. By 5 eV that cross-section has risen further, to 63. The sphere's plasmon needs ε₁ near −3.5 and a small ε₂."]}, "run_times": {"this_property": ["Our DFT code, r²SCAN single point with independent-particle optics (22 atoms, 6×6×6 k-mesh, 338 bands, k·p interpolation between the k-points): 3.6 min on 4 vCPUs (AMD EPYC)."]}}